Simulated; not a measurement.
{"formula": "CuP4I", "space_group": "P2_1", "property": "electric field gradients and quadrupole couplings", "method": {"name": "r²SCAN", "program": "dft", "known_error": "In our tests on 74 crystals, 83 quadrupole couplings of various elements lay typically 10% from the measured ones, and within 25% four times in five, though small ones can be far off."}, "notes": ["The gradients are for atoms at rest. Vzz is the tensor's principal value of largest size. A coupling is the size of eQVzz/h, for the isotope's tabulated quadrupole moment Q (Stone, IAEA, INDC(NDS)-0833, 2021). A site's number counts its element's sites in the structure's order.", "Spin–orbit coupling is left out, which can move the gradients at and beside I. In our tests it moved some heavy elements' by next to nothing, and Bi's in Bi₂Se₃ by over half.", "The remaining notes are on the crystal's structure and ground state.", "r²SCAN binds monovalent Cu in halides too weakly against divalent Cu and the metal, by 0.3 to 0.5 eV for each Cu atom in our tests against measurement. So it makes the real CuCl, CuBr and CuI unstable, and halides with less Cu too stable.", "r²SCAN puts Cu's and Ag's filled d levels too high, so such a compound's gap is typically 0.6 to 1.1 eV too narrow, and can close."], "caution": "Some of these results are doubtful; see the notes after them.", "structure": {"cell": {"a": 9.791, "b": 13.952, "c": 13.094, "beta": 108.97}, "sites": [["Cu", "2a", 0.0086, 0, 0.4259], ["Cu", "2a", 0.0974, 0.7096, 0.4395], ["Cu", "2a", 0.2067, 0.1564, 0.2117], ["Cu", "2a", 0.208, 0.882, 0.1446], ["Cu", "2a", 0.2121, 0.4327, 0.3509], ["Cu", "2a", 0.2123, 0.6064, 0.0109], ["P", "2a", 0.2329, 0.0585, 0.9439], ["P", "2a", 0.2333, 0.9844, 0.4303], ["P", "2a", 0.304, 0.7556, 0.4236], ["P", "2a", 0.3079, 0.2845, 0.9883], ["P", "2a", 0.306, 0.8862, 0.3262], ["P", "2a", 0.3154, 0.153, 0.0846], ["P", "2a", 0.3203, 0.8492, 0.8824], ["P", "2a", 0.3252, 0.1905, 0.5314], ["P", "2a", 0.3322, 0.9301, 0.0362], ["P", "2a", 0.3326, 0.111, 0.3815], ["P", "2a", 0.3492, 0.7009, 0.9462], ["P", "2a", 0.352, 0.3387, 0.4811], ["P", "2a", 0.386, 0.0881, 0.8502], ["P", "2a", 0.386, 0.9528, 0.598], ["P", "2a", 0.4088, 0.5276, 0.3986], ["P", "2a", 0.4088, 0.511, 0.0561], ["P", "2a", 0.4331, 0.4753, 0.8986], ["P", "2a", 0.4364, 0.5622, 0.5695], ["P", "2a", 0.449, 0.6236, 0.8361], ["P", "2a", 0.4524, 0.6734, 0.3516], ["P", "2a", 0.4582, 0.4141, 0.6403], ["P", "2a", 0.4576, 0.3665, 0.128], ["P", "2a", 0.4662, 0.2354, 0.9093], ["P", "2a", 0.4659, 0.8054, 0.5777], ["I", "2a", 0.003, 0.0195, 0.1324], ["I", "2a", 0.0021, 0.0314, 0.6288], ["I", "2a", 0.0943, 0.6744, 0.6373], ["I", "2a", 0.1046, 0.3337, 0.1777], ["I", "2a", 0.1037, 0.7078, 0.1281], ["I", "2a", 0.1077, 0.3342, 0.6524]], "relaxed_in": "r²SCAN", "starting_structure": "a calculated one from the Materials Project"}, "values": {"sites": {"Cu1": {"Vzz_1e21_V_per_m2": -2.13, "asymmetry": 0.47, "Vzz_axis": "at 77° to its shortest bond (to P)", "isotope": "63Cu", "quadrupole_coupling_size_MHz": 11.3, "highest_NQR_line_MHz": 5.87}, "Cu2": {"Vzz_1e21_V_per_m2": 2.36, "asymmetry": 0.64, "Vzz_axis": "at 45° to its shortest bond (to P)", "isotope": "63Cu", "quadrupole_coupling_size_MHz": 12.6, "highest_NQR_line_MHz": 6.7}, "Cu3": {"Vzz_1e21_V_per_m2": -1.69, "asymmetry": 0.93, "Vzz_axis": "at 21° to its shortest bond (to P)", "isotope": "63Cu", "quadrupole_coupling_size_MHz": 8.98, "highest_NQR_line_MHz": 5.1}, "Cu4": {"Vzz_1e21_V_per_m2": 2.66, "asymmetry": 0.64, "Vzz_axis": "at 61° to its shortest bond (to P)", "isotope": "63Cu", "quadrupole_coupling_size_MHz": 14.2, "highest_NQR_line_MHz": 7.55}, "Cu5": {"Vzz_1e21_V_per_m2": -1.48, "asymmetry": 0.21, "Vzz_axis": "at 79° to its shortest bond (to P)", "isotope": "63Cu", "quadrupole_coupling_size_MHz": 7.89, "highest_NQR_line_MHz": 3.97}, "Cu6": {"Vzz_1e21_V_per_m2": -1.48, "asymmetry": 0.76, "Vzz_axis": "at 88° to its shortest bond (to P)", "isotope": "63Cu", "quadrupole_coupling_size_MHz": 7.89, "highest_NQR_line_MHz": 4.31}, "P1": {"Vzz_1e21_V_per_m2": -8.89, "asymmetry": 0.24}, "P2": {"Vzz_1e21_V_per_m2": -8.53, "asymmetry": 0.23}, "P3": {"Vzz_1e21_V_per_m2": -8.43, "asymmetry": 0.24}, "P4": {"Vzz_1e21_V_per_m2": -9.33, "asymmetry": 0.23}, "P5": {"Vzz_1e21_V_per_m2": -8.56, "asymmetry": 0.19}, "P6": {"Vzz_1e21_V_per_m2": -8.98, "asymmetry": 0.24}, "P7": {"Vzz_1e21_V_per_m2": -9.15, "asymmetry": 0.17}, "P8": {"Vzz_1e21_V_per_m2": -8.79, "asymmetry": 0.19}, "P9": {"Vzz_1e21_V_per_m2": -8.81, "asymmetry": 0.31}, "P10": {"Vzz_1e21_V_per_m2": -8.37, "asymmetry": 0.34}, "P11": {"Vzz_1e21_V_per_m2": -8.82, "asymmetry": 0.05}, "P12": {"Vzz_1e21_V_per_m2": -8.43, "asymmetry": 0.08}, "P13": {"Vzz_1e21_V_per_m2": -9.59, "asymmetry": 0.1}, "P14": {"Vzz_1e21_V_per_m2": -9.33, "asymmetry": 0.1}, "P15": {"Vzz_1e21_V_per_m2": -8.34, "asymmetry": 0.05}, "P16": {"Vzz_1e21_V_per_m2": -8.15, "asymmetry": 0.08}, "P17": {"Vzz_1e21_V_per_m2": -9.37, "asymmetry": 0.21}, "P18": {"Vzz_1e21_V_per_m2": -9.18, "asymmetry": 0.15}, "P19": {"Vzz_1e21_V_per_m2": -9.11, "asymmetry": 0.04}, "P20": {"Vzz_1e21_V_per_m2": -9.1, "asymmetry": 0.16}, "P21": {"Vzz_1e21_V_per_m2": -9.09, "asymmetry": 0.1}, "P22": {"Vzz_1e21_V_per_m2": -9.35, "asymmetry": 0.13}, "P23": {"Vzz_1e21_V_per_m2": -9.27, "asymmetry": 0.08}, "P24": {"Vzz_1e21_V_per_m2": -9.1, "asymmetry": 0.13}, "I1": {"Vzz_1e21_V_per_m2": -30.1, "asymmetry": 0.75, "isotope": "127I", "quadrupole_coupling_size_MHz": 501, "highest_NQR_line_MHz": 138}, "I2": {"Vzz_1e21_V_per_m2": -15.5, "asymmetry": 0.75, "isotope": "127I", "quadrupole_coupling_size_MHz": 259, "highest_NQR_line_MHz": 71.3}, "I3": {"Vzz_1e21_V_per_m2": -24.6, "asymmetry": 0.62, "isotope": "127I", "quadrupole_coupling_size_MHz": 409, "highest_NQR_line_MHz": 115}, "I4": {"Vzz_1e21_V_per_m2": -27.9, "asymmetry": 0.73, "isotope": "127I", "quadrupole_coupling_size_MHz": 464, "highest_NQR_line_MHz": 128}, "I5": {"Vzz_1e21_V_per_m2": -25.6, "asymmetry": 0.9, "isotope": "127I", "quadrupole_coupling_size_MHz": 426, "highest_NQR_line_MHz": 115}, "I6": {"Vzz_1e21_V_per_m2": -25.1, "asymmetry": 0.62, "isotope": "127I", "quadrupole_coupling_size_MHz": 417, "highest_NQR_line_MHz": 118}}}, "ground_state": {"method": "r²SCAN", "program": "dft", "energy_above_hull_meV_per_atom": 11, "magnetic_order": "none"}, "notes_on_the_results": {"notes": ["By Löwdin's projections, Cu1's d orbitals hold 9.81 electrons, and dxy + dx²−y² − (dxz + dyz)/2 − dz² is −0.02, with z along the axis of Vzz; Cu2's d orbitals hold 9.80 electrons, and dxy + dx²−y² − (dxz + dyz)/2 − dz² is +0.03, with z along the axis of Vzz; Cu4's d orbitals hold 9.78 electrons, and dxy + dx²−y² − (dxz + dyz)/2 − dz² is −0.03, with z along the axis of Vzz. These counts move charge from anions to cations, so they compare only between sites with like neighbours, and to about 0.03 electron. A positive imbalance makes Vzz more positive, but uneven p orbitals, which aren't counted, often outweigh it.", "Where the asymmetry is near 1, Vzz's sign and axis say little."]}, "run_times": {"this_property": ["r²SCAN single point with electric field gradients (72 atoms, 24 k-points): 2.8 min on 16 vCPUs (Intel Xeon).", "r²SCAN single point (72 atoms, 24 k-points): 4.1 min on 16 vCPUs (Intel Xeon).", "Together these used 1.8 vCPU-hours."]}}